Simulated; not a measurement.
{"formula": "BaIrAuSb2", "space_group": "P4/nmm", "property": "optical response and colour of a metal", "method": {"name": "r²SCAN+rVV10", "program": "dft", "known_error": "In our tests on 21 metals, its reflectance near 633 nm missed the measured one by 4 percentage points in the median, but by 19 to 28 in copper, TiN and AuAl₂, and in an earlier test by 38 in VN."}, "notes": ["The spectrum is that of independent particles, without local fields or spin–orbit coupling. The free electrons' damping isn't calculated, but taken as 0.1 eV. The transitions between bands are smeared by 0.1 eV, and their lifetimes, which would smooth peaks and dips, are left out.", "A reflectance is a flat surface's at normal incidence, and the colour is that of its mirror reflection in daylight. They and ε are means over polarisations. The film is free-standing and has that mean ε, and the sunlight is AM1.5G. The sphere is far smaller than the wavelength, and a value for a range is a mean over photon energy.", "r²SCAN+rVV10 puts the filled d bands of Au too high, so any transitions from them begin too low, in a true metal by some tenths of an eV.", "The lowest plasmon is taken as the first energy at which ε₁ rises through zero with an ε₂ under 2, or under 5 if that zero is sharp. The strongest peak of energy loss can lie far higher. Over 8 eV ε₁ often grazes zero, so the plasmon can be many eV wide, and another zero could have counted. Its energy hasn't been tested against measurement."], "values": {"unscreened_plasma_energy_of_free_electrons_eV": 4.62, "least_unscreened_plasma_energy_over_polarisations_eV": 3.54, "polarisation_of_plasmon_and_onset": "across c", "lowest_plasmon_eV": 12.3, "interband_onset_eV": null, "reflectance_percent": {"450 nm": 40, "550 nm": 43, "633 nm": 45, "650 nm": 46}, "permittivity_at_633_nm": {"ε1": 0.04, "ε2": 12}, "interband_ε2": {"0.5 eV": 40, "0.75 eV": 23, "1 eV": 20, "1.25 eV": 13, "1.5 eV": 12, "2 eV": 11, "3 eV": 9.2, "5 eV": 8.1}, "colour_CIELAB": {"L*": 71, "a*": 2, "b*": 3, "C*": 4}, "sunlight_absorbed_by_an_opaque_piece_percent": 47, "daylight_through_a_10_nm_film_percent": 38, "width_of_hyperbolic_range_eV": 0.0, "absorption_of_a_small_sphere_in_water_um2_per_um3": {"400 to 700 nm": 21, "700 to 1350 nm": 9.5}, "mean_interband_ε2_from_800_to_2500_nm": 20}, "structure": {"origin_choice": 2, "cell": {"a": 4.786, "c": 10.625}, "sites": [["Ba", "2c", 0.25, 0.25, 0.2475], ["Ir", "2c", 0.25, 0.25, 0.6087], ["Au", "2a", 0.75, 0.25, 0], ["Sb", "2b", 0.75, 0.25, 0.5], ["Sb", "2c", 0.25, 0.25, 0.8545]], "relaxed_in": "r²SCAN+rVV10", "starting_structure": "a calculated one from the Open Quantum Materials Database"}, "ground_state": {"method": "r²SCAN+rVV10", "program": "dft", "energy_above_hull_meV_per_atom": 63, "magnetic_order": "none"}, "notes_on_the_results": {"notes": ["The free electrons' plasma energy is 4.62 eV (5.1 across c and 3.5 along c). The plasmon is given for light polarised across c, where the crystal conducts best. That polarisation's ε₁ first rises through zero at 1.65 eV, but with an ε₂ of 10 that is too damped to count as a plasmon. The lowest zero that is sharp, or has little loss, is the plasmon at 12.30 eV.", "Up to 8 eV, the mean ε₂ of the transitions between bands has a local peak of 8.6 at 6.0 eV. For light polarised across c, the ε₂ of the transitions between bands is already over 1 at 0.3 eV, the lowest energy that is looked at, so no onset is given. A clear window, in which it stays under 1 just above the plasmon, is looked for only where the plasmon lies under 5 eV.", "At 633 nm, by axis, ε is 0.84 + 11i across c and −1.6 + 13i along c. Depending on the polarisation, it reflects 43% across c and 50% along c, a contrast of 7 points.", "The absorption of a small sphere of it in water has no strong, clear peak between 0.5 and 5 eV, but rises to 51 μm² per μm³ by 5 eV. The sphere's plasmon needs ε₁ near −3.5 and a small ε₂.", "From 5.99 eV to 7.09 eV, ε₁ is negative for one polarisation and positive for another, and that is the widest of several such stretches. But to count as hyperbolic it has to be larger in size than ε₂ in both, and no such range is 0.05 eV wide. Within that stretch it comes nearest at 6.72 eV, where ε is −2.2 + 6.4i across c and 0.75 + 5.8i along c.", "The remaining notes are on the crystal's structure and ground state.", "The crystal's relaxation began in space group P2_1/m with 10 atoms in the primitive cell, and ended within 0.03 Å of the higher symmetry of space group P4/nmm."]}, "run_times": {"this_property": ["r²SCAN+rVV10 single point with independent-particle optics (10 atoms, 252 k-points, 126-point k-mesh for the optics, 166 bands, k·p interpolation between the k-points): 55 s on 16 vCPUs (AMD EPYC)."]}}